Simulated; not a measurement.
{"formula": "Sb4PTe7", "space_group": "P-3m1", "property": "Bader charges", "method": {"name": "r²SCAN+rVV10, with Bader's analysis of the density", "program": "our DFT code", "known_error": "In our tests on over 100 crystals, our DFT code's and VASP's mean charges of an element differed by 0.01 e in the median, and by about 0.3 e at most, in perchlorates, where our DFT code's match a calculation with all the electrons."}, "notes": ["Sites are numbered by element in the order of the structure's list, and are given only where an element's atoms differ by 0.05 e or more.", "A Bader charge is not an oxidation state: in a salt it's usually smaller, and in an alloy it also counts how the atoms share the space.", "Our own script averages the atoms' charges, and gives any maximum of the density on a bond between two like atoms of a non-metal or metalloid to those atoms.", "Electrons between the atoms, as in an electride, count as an atom's unless the density has a maximum there.", "The values leave out spin–orbit coupling."], "structure": {"cell": {"a": 4.299, "c": 23.227}, "sites": [["Sb", "2d", "1/3", "2/3", 0.1465], ["Sb", "2d", "1/3", "2/3", 0.4154], ["P", "1a", 0, 0, 0], ["Te", "1b", 0, 0, 0.5], ["Te", "2c", 0, 0, 0.2185], ["Te", "2d", "1/3", "2/3", 0.6576], ["Te", "2d", "1/3", "2/3", 0.936]], "relaxed_in": "r²SCAN+rVV10", "starting_structure": "a calculated one from the Alexandria database"}, "values": {"mean_charges_e": {"Sb": 0.55, "P": -0.11, "Te": -0.3}, "charges_of_unlike_sites_e": {"Sb1": 0.52, "Sb2": 0.58, "Te1": -0.49, "Te2": -0.31, "Te3": -0.35, "Te4": -0.14}, "mean_basin_volumes_Å3": {"Sb": 25.9, "P": 20.8, "Te": 35.4}}, "ground_state": {"method": "r²SCAN+rVV10", "program": "our DFT code", "energy_above_hull_meV_per_atom": 90, "magnetic_order": "none"}, "run_times": {"this_property": ["Our DFT code, r²SCAN+rVV10 single point with Bader charges (12 atoms, 288 k-points): 25 s on 16 vCPUs (Intel Xeon)."]}}